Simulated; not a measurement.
{"formula": "Mn2Pd8Te", "space_group": "C2/m", "property": "magnetic ground state among collinear orders", "method": {"name": "r²SCAN", "program": "dft", "known_error": "On metals of V to Ni other than oxides and halides in our tests, it told rightly whether a magnet has a net moment or is an antiferromagnet in 82 of 96, made strong magnets' net moments 14% too large on average, and gave moments to 13 of 22 that have no magnetic order. Its competing phases and elements may have used any of our builds. Put on one zero, their energies agreed within 0.13 meV per atom in nine of ten, but about one magnetic run in fifty ended in another state."}, "notes": ["The moments are spins alone, and a site's is that within a sphere whose radius is about 0.4 of its atom's shortest bond.", "A label such as Pd1 counts that element's sites, in the structure's order.", "The values with spin–orbit coupling rest on a further run, with no atom moved and the spins started along c. All the others leave it out.", "Plain r²SCAN's moments in the antiferromagnetic metals that we tested were about right where the measured ones are large, but 1 to 2 μB too high where those are about 2 μB or less. Plain r²SCAN also gives moments, small or large, to many metals that have no magnetic order."], "caution": "Some of these results are doubtful; see the notes after them.", "values": {"magnetic_order": "antiferromagnetic", "kind_of_order_is_decided_in_this_method": true, "net_moment_μB_per_formula_unit": 0.0, "site_moments_μB": {"Mn": [4.13, -4.13], "Pd1": [0.04, -0.04], "Pd3": [0.03, -0.03]}, "with_spin_orbit": {"sizes_of_spin_moments_μB": {"Mn": 4.13}}, "without_it_on_the_same_k_points": {"sizes_of_spin_moments_μB": {"Mn": 4.13}}, "list_of_orders": [{"order": "the ground state's order (spins opposed in all of the Mn–Mn pairs at 3.00 Å, all at 4.61 Å and none at 6.08 Å)", "energy_meV_per_magnetic_atom": -53}, {"order": "spins opposed in all of the Mn–Mn pairs at 3.00 Å, none at 4.61 Å and none at 6.08 Å", "energy_meV_per_magnetic_atom": -39}, {"order": "spins opposed in all of the Mn–Mn pairs at 3.00 Å, all at 4.61 Å and all at 6.08 Å", "energy_meV_per_magnetic_atom": -37}, {"order": "spins opposed in all of the Mn–Mn pairs at 3.00 Å, none at 4.61 Å and all at 6.08 Å", "energy_meV_per_magnetic_atom": -35}, {"order": "parallel spins", "energy_meV_per_magnetic_atom": 0}]}, "structure": {"cell": {"a": 14.127, "b": 4.084, "c": 6.108, "beta": 103.78}, "sites": [["Mn", "4i", 0.2778, 0, 0.3517], ["Pd", "4i", 0.0965, 0, 0.4608], ["Pd", "4i", 0.1788, 0, 0.9178], ["Pd", "4i", 0.3473, 0, 0.7893], ["Pd", "4i", 0.4569, 0, 0.2679], ["Te", "2a", 0, 0, 0]], "relaxed_in": "r²SCAN", "starting_structure": "a calculated one from the Alexandria database"}, "ground_state": {"method": "r²SCAN", "program": "dft", "energy_above_hull_meV_per_atom": 39}, "notes_on_the_results": {"notes": ["By their coarse meshes of k-points, the list's energies can be several meV off.", "Spins are opposed in all of the Mn–Mn pairs at 2.96 Å and in none at 4.08 Å. The spins form alternating (010) layers, 2.0 Å apart.", "This is the lowest state found from 12 collinear starts. The list's distances and energies, per Mn, are from rougher runs with fewer k-points, on the structure relaxed from parallel spins. With the two compared states relaxed and with the full k-points, this state lies 56 meV per Mn below parallel spins. The list leaves out further states, from −24 up."]}}